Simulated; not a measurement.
{"material": "amorphous Si₀.₉Ge₀.₁O₂ on InGaAs₂", "family": "amorphous insulators on silicon, germanium and other cubic channels", "design": {"channel": "InGaAs2", "host": "Si", "guest": "Ge", "share": 0.1, "nitrogen": 0}, "what": "one periodic stack of amorphous Si₀.₉Ge₀.₁O₂ and InGaAs₂(001), with two interfaces", "formula": "Ga24In24As40Ge5O118Si48", "method": "A stack is periodic, with two abrupt interfaces on InGaAs₂(001), and has no native oxide, interlayer, hydrogen or fixed charge. Both of the channel's faces end in Ga and In. The insulator has just enough extra anions to take the electrons of the faces' cut bonds. The channel is an unstrained, ordered cell of eight atoms, and not a random alloy. The insulator was melted and quenched between the faces by the learned potential PET-MAD, with every mass set to 25 u, under restraints that keep the channel whole, its back bonds free of anions, the anions apart and the film unpolarised. Then r²SCAN relaxed it for up to about eight steps at one k-point, with the channel's inner planes held, and lined up the two sides by the potentials at their atoms. The insulator's edges are medians over 6 cells of the glass alone, which PET-MAD quenched and r²SCAN relaxed. They are from PBE0 with 1/ε∞ of exact exchange, in one snapshot of PET-MAD's zero-point and 300 K vibrations. The channel's edges are HSE06's at r²SCAN's lattice, with the valence edge raised as spin–orbit coupling raises r²SCAN's. The code is our DFT code, but for the channel's lattice and spin–orbit shift and the glass's ε∞, which are VASP's.", "check_against_measurements": {"summary": "This method failed its check, against internal photoemission from one group on 12 channels and photoemission from seven groups on silicon. Between channels, a change in the insulator's conduction edge over the channel's valence edge was 0.68 eV off (root mean square), where 0.5 was allowed and predicting no change gives 0.70. A change of insulator was 0.69 eV off for electrons, against 0.64, and 0.87 for holes, against 0.92. Without silica, both were about twice as far off as predicting no change. Against internal photoemission, the conduction edges of insulators other than silica lay 0.5 eV too low on silicon, on average, and 0.5 eV too high on germanium. Barriers for holes were 0.7 eV too high on average, and Al₂O₃'s and HfO₂'s on silicon 0.9 to 2.3 eV too high. Nine of the alloy channels weren't compared, SiGe among them. The channel's gap, which the barrier for electrons subtracts, is unchecked, as are the density, the permittivity and the bonds.", "properties": {}}, "caveats": ["The potential feels no long-range field, and it sets where the ions near the interface end up, and so the interface's dipole. Melting eight pairs again in r²SCAN moved their mean barriers by up to 0.7 eV, and the standard errors leave that out.", "A stack has a gap if r²SCAN gives it over 0.3 eV at its one k-point. The others are averaged in, and the mean is unsound if they are the majority.", "By our own rule, a cell is partly crystallised if its cations' strongest Bragg peak is over half a perfect crystal's. Glassy ones have 0.15 to 0.4 of it, and some lie between.", "The hybrid's gaps of these glasses can miss those of real films by about 2 eV either way. Silica's is 9.9 eV against a measured 8.9 (Afanas'ev and Stesmans, 2000)."], "this_stack": {"electron_barrier_ev": 4.496, "hole_barrier_ev": 4.229, "r2scan_gap_at_one_k_point_ev": 0.107}, "mean_of_all_stacks": {"electron_barrier_ev": 4.297, "hole_barrier_ev": 4.426, "percent_with_a_gap": 50.0}, "partly_crystallised": false, "strongest_bragg_peak_of_the_cations": 0.366, "mean_atom_of_the_channel_faces": {"bonds_to_insulator_anions": 2.062, "bonds_to_insulator_cations": 0.062, "bonds_along_the_face": 0.0, "share_with_under_four_bonds": 0.125}, "largest_force_left_ev_angstrom": 0.34, "quench_ps": 13.8, "structure_from_learned_potential": {"lattice_angstrom": [[11.782, 0.0, 0.0], [0.0, 11.782, 0.0], [0.0, 0.0, 33.985]], "sites_fractional": [["Ga", 0.0343, 0.0954, 0.4316], ["In", 0.2672, 0.2509, 0.4342], ["Ga", 0.0276, 0.5208, 0.4264], ["In", 0.2262, 0.7388, 0.4301], ["Ga", 0.4285, 0.9794, 0.4418], ["In", 0.8033, 0.2738, 0.44], ["Ga", 0.5099, 0.5237, 0.4203], ["In", 0.7154, 0.7163, 0.4204], ["As", 0.1284, 0.3735, 0.3894], ["As", 0.3859, 0.1198, 0.3883], ["As", 0.0991, 0.8846, 0.3933], ["As", 0.3813, 0.6451, 0.3839], ["As", 0.6292, 0.3689, 0.3929], ["As", 0.8857, 0.1408, 0.3856], ["As", 0.599, 0.886, 0.395], ["As", 0.89, 0.6289, 0.3859], ["Ga", 0.0088, 0.2582, 0.3445], ["In", 0.2429, 0.9943, 0.3489], ["Ga", 0.0057, 0.759, 0.3464], ["In", 0.2547, 0.5039, 0.3459], ["Ga", 0.5113, 0.2483, 0.3486], ["In", 0.745, 0.9968, 0.3485], ["Ga", 0.5044, 0.761, 0.3451], ["In", 0.7492, 0.4959, 0.3464], ["As", 0.1151, 0.125, 0.3033], ["As", 0.385, 0.375, 0.3033], ["As", 0.1151, 0.625, 0.3033], ["As", 0.385, 0.875, 0.3033], ["As", 0.6151, 0.125, 0.3033], ["As", 0.885, 0.375, 0.3033], ["As", 0.6151, 0.625, 0.3033], ["As", 0.885, 0.875, 0.3033], ["Ga", 0.0, 0.0, 0.26], ["In", 0.25, 0.25, 0.26], ["Ga", 0.0, 0.5, 0.26], ["In", 0.25, 0.75, 0.26], ["Ga", 0.5, 0.0, 0.26], ["In", 0.75, 0.25, 0.26], ["Ga", 0.5, 0.5, 0.26], ["In", 0.75, 0.75, 0.26], ["As", 0.1151, 0.375, 0.2167], ["As", 0.385, 0.125, 0.2167], ["As", 0.1151, 0.875, 0.2167], ["As", 0.385, 0.625, 0.2167], ["As", 0.6151, 0.375, 0.2167], ["As", 0.885, 0.125, 0.2167], ["As", 0.6151, 0.875, 0.2167], ["As", 0.885, 0.625, 0.2167], ["Ga", 0.0, 0.25, 0.1733], ["In", 0.25, 0.0, 0.1733], ["Ga", 0.0, 0.75, 0.1733], ["In", 0.25, 0.5, 0.1733], ["Ga", 0.5, 0.25, 0.1733], ["In", 0.75, 0.0, 0.1733], ["Ga", 0.5, 0.75, 0.1733], ["In", 0.75, 0.5, 0.1733], ["As", 0.1151, 0.125, 0.13], ["As", 0.385, 0.375, 0.13], ["As", 0.1151, 0.625, 0.13], ["As", 0.385, 0.875, 0.13], ["As", 0.6151, 0.125, 0.13], ["As", 0.885, 0.375, 0.13], ["As", 0.6151, 0.625, 0.13], ["As", 0.885, 0.875, 0.13], ["Ga", 0.9968, 0.0073, 0.0864], ["In", 0.2521, 0.2482, 0.0853], ["Ga", 0.9889, 0.5032, 0.0841], ["In", 0.2544, 0.7407, 0.0859], ["Ga", 0.4998, 0.0028, 0.0872], ["In", 0.7545, 0.2489, 0.0849], ["Ga", 0.5073, 0.4866, 0.0892], ["In", 0.7559, 0.7425, 0.0862], ["As", 0.1063, 0.3657, 0.0445], ["As", 0.3878, 0.1221, 0.0417], ["As", 0.1211, 0.8869, 0.0457], ["As", 0.383, 0.5932, 0.0474], ["As", 0.6148, 0.3691, 0.0419], ["As", 0.8839, 0.1226, 0.0385], ["As", 0.6105, 0.8698, 0.0465], ["As", 0.8914, 0.6365, 0.0382], ["Ga", 0.0041, 0.2498, 0.9941], ["In", 0.2849, 0.9607, 0.9989], ["Ga", 0.0239, 0.8416, 0.9852], ["In", 0.2359, 0.4829, 0.9998], ["Ga", 0.5257, 0.2171, 0.9968], ["In", 0.76, 0.9715, 0.9994], ["Ga", 0.487, 0.7333, 0.011], ["In", 0.7158, 0.5372, 0.0049], ["Si", 0.4055, 0.0769, 0.6038], ["O", 0.1579, 0.8398, 0.9546], ["O", 0.9254, 0.4348, 0.4572], ["O", 0.2447, 0.8646, 0.5549], ["O", 0.0079, 0.3915, 0.8235], ["O", 0.0562, 0.5944, 0.6725], ["Si", 0.683, 0.9751, 0.8178], ["O", 0.9058, 0.157, 0.9051], ["Si", 0.8964, 0.2915, 0.7141], ["O", 0.7688, 0.3062, 0.6979], ["O", 0.6409, 0.1407, 0.6675], ["O", 0.4274, 0.1123, 0.7055], ["O", 0.5262, 0.0636, 0.9044], ["O", 0.8562, 0.3728, 0.8974], ["O", 0.3814, 0.4091, 0.617], ["O", 0.1997, 0.9977, 0.8143], ["O", 0.6054, 0.6807, 0.977], ["O", 0.7899, 0.4537, 0.7972], ["O", 0.6624, 0.5259, 0.7091], ["O", 0.5439, 0.1958, 0.8433], ["O", 0.3277, 0.2929, 0.7385], ["O", 0.392, 0.5613, 0.8617], ["O", 0.4905, 0.8703, 0.5307], ["Si", 0.8193, 0.2471, 0.8856], ["Si", 0.6537, 0.4928, 0.5209], ["Si", 0.9271, 0.9611, 0.7897], ["O", 0.21, 0.4305, 0.8479], ["Si", 0.0255, 0.8739, 0.7104], ["O", 0.6923, 0.3253, 0.6266], ["Si", 0.1459, 0.7907, 0.5789], ["Si", 0.6023, 0.7493, 0.7996], ["Ge", 0.5303, 0.0477, 0.677], ["O", 0.5933, 0.9337, 0.6994], ["O", 0.8308, 0.803, 0.6095], ["Si", 0.8933, 0.4615, 0.5035], ["O", 0.7553, 0.726, 0.9184], ["O", 0.7298, 0.4624, 0.9522], ["Si", 0.4379, 0.5937, 0.5459], ["O", 0.181, 0.096, 0.4397], ["O", 0.5909, 0.0402, 0.79], ["O", 0.9407, 0.9174, 0.7446], ["O", 0.9722, 0.5473, 0.5276], ["O", 0.0966, 0.7, 0.8074], ["O", 0.9535, 0.7107, 0.8741], ["O", 0.5523, 0.3429, 0.6846], ["Si", 0.8584, 0.4381, 0.9394], ["O", 0.9035, 0.3364, 0.5236], ["Si", 0.1389, 0.6836, 0.7622], ["Si", 0.1904, 0.176, 0.6311], ["Si", 0.1828, 0.312, 0.5602], ["Si", 0.1423, 0.6072, 0.637], ["O", 0.5335, 0.3275, 0.5674], ["Si", 0.9365, 0.8674, 0.6285], ["O", 0.0973, 0.2268, 0.5359], ["O", 0.0724, 0.5713, 0.7465], ["O", 0.2388, 0.2007, 0.6747], ["Si", 0.4203, 0.6173, 0.9045], ["O", 0.4168, 0.6132, 0.5929], ["Si", 0.7777, 0.5761, 0.8182], ["O", 0.3856, 0.1013, 0.7985], ["O", 0.9442, 0.1783, 0.6927], ["O", 0.3887, 0.4723, 0.5319], ["O", 0.9296, 0.368, 0.9714], ["O", 0.9614, 0.8649, 0.8209], ["O", 0.0742, 0.5433, 0.6016], ["O", 0.4682, 0.991, 0.634], ["O", 0.3656, 0.2632, 0.483], ["O", 0.2838, 0.3727, 0.9575], ["O", 0.6074, 0.882, 0.9428], ["O", 0.9696, 0.4062, 0.7048], ["O", 0.7264, 0.1896, 0.4842], ["O", 0.7838, 0.5711, 0.8654], ["Si", 0.9746, 0.7312, 0.8274], ["Si", 0.6272, 0.7454, 0.9341], ["Si", 0.2475, 0.7315, 0.9579], ["O", 0.0811, 0.2928, 0.8912], ["O", 0.654, 0.6254, 0.8069], ["Si", 0.664, 0.2756, 0.6698], ["Si", 0.1101, 0.0894, 0.8315], ["O", 0.0365, 0.8657, 0.5935], ["O", 0.7169, 0.208, 0.5634], ["Si", 0.852, 0.6456, 0.898], ["O", 0.387, 0.3513, 0.8868], ["Ge", 0.4309, 0.3915, 0.4908], ["O", 0.3166, 0.2776, 0.5568], ["Si", 0.6659, 0.3222, 0.5807], ["Si", 0.4017, 0.3782, 0.9341], ["O", 0.461, 0.7596, 0.7206], ["O", 0.4802, 0.5496, 0.6663], ["O", 0.9771, 0.2003, 0.4685], ["Si", 0.7501, 0.1313, 0.526], ["Si", 0.5916, 0.8064, 0.7156], ["Si", 0.0851, 0.5539, 0.5545], ["O", 0.6452, 0.8465, 0.8298], ["O", 0.277, 0.6782, 0.7606], ["O", 0.392, 0.461, 0.4472], ["O", 0.8868, 0.8826, 0.9703], ["O", 0.159, 0.4399, 0.5436], ["O", 0.7709, 0.5242, 0.4981], ["Si", 0.5396, 0.4722, 0.7004], ["O", 0.6987, 0.0402, 0.8588], ["O", 0.5331, 0.6979, 0.9032], ["Si", 0.9919, 0.0753, 0.6665], ["Si", 0.4269, 0.3523, 0.765], ["O", 0.8669, 0.6062, 0.7128], ["Si", 0.5315, 0.0026, 0.5261], ["O", 0.7699, 0.5964, 0.6416], ["O", 0.5257, 0.2559, 0.7702], ["Ge", 0.8801, 0.3388, 0.8053], ["O", 0.6779, 0.7354, 0.6869], ["Si", 0.9896, 0.5424, 0.7095], ["Si", 0.7493, 0.6129, 0.6881], ["Si", 0.5302, 0.0002, 0.9462], ["Si", 0.6129, 0.1331, 0.878], ["O", 0.3913, 0.3943, 0.8082], ["Si", 0.2918, 0.0179, 0.78], ["O", 0.4657, 0.7393, 0.7974], ["O", 0.8962, 0.2689, 0.7608], ["O", 0.2381, 0.0866, 0.7427], ["O", 0.095, 0.0751, 0.879], ["O", 0.1522, 0.2194, 0.8235], ["O", 0.8772, 0.6617, 0.8033], ["O", 0.1254, 0.6127, 0.4506], ["Si", 0.0432, 0.1701, 0.9098], ["Si", 0.3075, 0.1747, 0.715], ["Si", 0.1134, 0.3342, 0.8471], ["O", 0.4978, 0.0441, 0.4825], ["O", 0.493, 0.2908, 0.9519], ["Si", 0.9714, 0.2164, 0.5164], ["O", 0.6064, 0.6142, 0.4466], ["O", 0.6505, 0.7968, 0.758], ["O", 0.1762, 0.6288, 0.9756], ["O", 0.3298, 0.8646, 0.4684], ["Si", 0.3821, 0.7672, 0.7608], ["O", 0.9731, 0.811, 0.6713], ["O", 0.1817, 0.7313, 0.6203], ["O", 0.6057, 0.0803, 0.9773], ["O", 0.889, 0.1138, 0.5315], ["O", 0.2679, 0.0809, 0.6077], ["O", 0.4007, 0.9851, 0.9565], ["O", 0.1258, 0.685, 0.5476], ["O", 0.4542, 0.0644, 0.5596], ["O", 0.3491, 0.7831, 0.9875], ["O", 0.7113, 0.4366, 0.5601], ["O", 0.2633, 0.5571, 0.6505], ["O", 0.8213, 0.241, 0.8376], ["Ge", 0.7047, 0.717, 0.6148], ["O", 0.582, 0.4043, 0.4933], ["O", 0.0746, 0.992, 0.6921], ["O", 0.443, 0.5137, 0.9353], ["Si", 0.3472, 0.4337, 0.8511], ["O", 0.3381, 0.8968, 0.7648], ["O", 0.0653, 0.1258, 0.6311], ["Si", 0.3868, 0.5369, 0.632], ["O", 0.573, 0.5976, 0.5348], ["O", 0.4396, 0.2033, 0.6186], ["O", 0.3127, 0.6961, 0.9174], ["Si", 0.4147, 0.3077, 0.5889], ["O", 0.4688, 0.4636, 0.7408], ["O", 0.1686, 0.2946, 0.6073], ["O", 0.9141, 0.5638, 0.9295], ["O", 0.0745, 0.1617, 0.9559], ["O", 0.9978, 0.0715, 0.8041], ["Ge", 0.3514, 0.8279, 0.52], ["O", 0.3642, 0.682, 0.5198], ["O", 0.7948, 0.985, 0.792], ["O", 0.112, 0.7887, 0.7321], ["O", 0.9015, 0.9965, 0.6424], ["O", 0.6924, 0.221, 0.9012], ["Si", 0.5129, 0.1493, 0.8001], ["O", 0.6683, 0.0188, 0.5309]]}, "structure_after_r2scan": {"lattice_angstrom": [[11.782, 0.0, 0.0], [0.0, 11.782, 0.0], [0.0, 0.0, 33.985]], "sites_fractional": [["Ga", 0.0541, 0.0695, 0.4344], ["In", 0.2752, 0.2649, 0.4302], ["Ga", 0.0239, 0.5187, 0.4276], ["In", 0.2272, 0.7311, 0.435], ["Ga", 0.3391, 0.0173, 0.4573], ["In", 0.7986, 0.2688, 0.4383], ["Ga", 0.5099, 0.5217, 0.4216], ["In", 0.7126, 0.7179, 0.4225], ["As", 0.1268, 0.3759, 0.3883], ["As", 0.396, 0.1157, 0.3895], ["As", 0.1083, 0.8844, 0.3952], ["As", 0.3837, 0.6491, 0.3861], ["As", 0.6287, 0.3674, 0.393], ["As", 0.8993, 0.1344, 0.3886], ["As", 0.6074, 0.8903, 0.3941], ["As", 0.8886, 0.6308, 0.3877], ["Ga", 0.0075, 0.2563, 0.3451], ["In", 0.2498, 0.9989, 0.3487], ["Ga", 0.0024, 0.7592, 0.3473], ["In", 0.2584, 0.5088, 0.3465], ["Ga", 0.5094, 0.2512, 0.3483], ["In", 0.7509, 0.9979, 0.3492], ["Ga", 0.5099, 0.7657, 0.3464], ["In", 0.7495, 0.4972, 0.3471], ["As", 0.1151, 0.125, 0.3033], ["As", 0.385, 0.375, 0.3033], ["As", 0.1151, 0.625, 0.3033], ["As", 0.385, 0.875, 0.3033], ["As", 0.6151, 0.125, 0.3033], ["As", 0.885, 0.375, 0.3033], ["As", 0.6151, 0.625, 0.3033], ["As", 0.885, 0.875, 0.3033], ["Ga", 0.0, 0.0, 0.26], ["In", 0.25, 0.25, 0.26], ["Ga", 0.0, 0.5, 0.26], ["In", 0.25, 0.75, 0.26], ["Ga", 0.5, 0.0, 0.26], ["In", 0.75, 0.25, 0.26], ["Ga", 0.5, 0.5, 0.26], ["In", 0.75, 0.75, 0.26], ["As", 0.1151, 0.375, 0.2167], ["As", 0.385, 0.125, 0.2167], ["As", 0.1151, 0.875, 0.2167], ["As", 0.385, 0.625, 0.2167], ["As", 0.6151, 0.375, 0.2167], ["As", 0.885, 0.125, 0.2167], ["As", 0.6151, 0.875, 0.2167], ["As", 0.885, 0.625, 0.2167], ["Ga", 0.0, 0.25, 0.1733], ["In", 0.25, 0.0, 0.1733], ["Ga", 0.0, 0.75, 0.1733], ["In", 0.25, 0.5, 0.1733], ["Ga", 0.5, 0.25, 0.1733], ["In", 0.75, 0.0, 0.1733], ["Ga", 0.5, 0.75, 0.1733], ["In", 0.75, 0.5, 0.1733], ["As", 0.1151, 0.125, 0.13], ["As", 0.385, 0.375, 0.13], ["As", 0.1151, 0.625, 0.13], ["As", 0.385, 0.875, 0.13], ["As", 0.6151, 0.125, 0.13], ["As", 0.885, 0.375, 0.13], ["As", 0.6151, 0.625, 0.13], ["As", 0.885, 0.875, 0.13], ["Ga", 0.9947, 0.0078, 0.0869], ["In", 0.2509, 0.25, 0.0856], ["Ga", 0.989, 0.5046, 0.0842], ["In", 0.255, 0.7409, 0.0865], ["Ga", 0.4984, 0.0036, 0.0874], ["In", 0.7535, 0.2496, 0.085], ["Ga", 0.5083, 0.4857, 0.0892], ["In", 0.7562, 0.7437, 0.0861], ["As", 0.1042, 0.3665, 0.0448], ["As", 0.3848, 0.1225, 0.0424], ["As", 0.1201, 0.886, 0.0484], ["As", 0.3815, 0.593, 0.0482], ["As", 0.6138, 0.3694, 0.0421], ["As", 0.8834, 0.1233, 0.0392], ["As", 0.6097, 0.8723, 0.0469], ["As", 0.8932, 0.6394, 0.0377], ["Ga", 0.0039, 0.2487, 0.9945], ["In", 0.276, 0.9645, 0.9993], ["Ga", 0.0221, 0.8374, 0.9885], ["In", 0.2327, 0.4871, 0.0005], ["Ga", 0.5234, 0.2164, 0.9974], ["In", 0.7576, 0.9743, 0.9998], ["Ga", 0.4845, 0.7359, 0.0129], ["In", 0.7134, 0.5415, 0.0061], ["Si", 0.3886, 0.0657, 0.6104], ["O", 0.1575, 0.8461, 0.9577], ["O", 0.921, 0.4241, 0.4559], ["O", 0.2393, 0.85, 0.5621], ["O", 0.9972, 0.3856, 0.8236], ["O", 0.0551, 0.5744, 0.6751], ["Si", 0.6711, 0.9738, 0.8168], ["O", 0.8944, 0.1547, 0.9109], ["Si", 0.8788, 0.2841, 0.7157], ["O", 0.7555, 0.307, 0.6968], ["O", 0.6247, 0.1353, 0.6742], ["O", 0.4127, 0.1088, 0.7121], ["O", 0.5215, 0.06, 0.9053], ["O", 0.8487, 0.3693, 0.8998], ["O", 0.4132, 0.4044, 0.6121], ["O", 0.1884, 0.9894, 0.8176], ["O", 0.6009, 0.6803, 0.9787], ["O", 0.7721, 0.4438, 0.8027], ["O", 0.6454, 0.5267, 0.7101], ["O", 0.5326, 0.1935, 0.8444], ["O", 0.3096, 0.2902, 0.7425], ["O", 0.3783, 0.5601, 0.8643], ["O", 0.4792, 0.8636, 0.5321], ["Si", 0.8119, 0.2432, 0.8883], ["Si", 0.6447, 0.482, 0.5214], ["Si", 0.9112, 0.9545, 0.7898], ["O", 0.1981, 0.424, 0.85], ["Si", 0.0143, 0.8667, 0.7109], ["O", 0.6678, 0.3064, 0.6263], ["Si", 0.1369, 0.7755, 0.5829], ["Si", 0.5916, 0.7429, 0.8013], ["Ge", 0.5146, 0.0423, 0.6838], ["O", 0.5809, 0.9301, 0.7062], ["O", 0.8192, 0.7939, 0.6109], ["Si", 0.8896, 0.4441, 0.5025], ["O", 0.7505, 0.7249, 0.9211], ["O", 0.7249, 0.4566, 0.9553], ["Si", 0.4316, 0.5879, 0.5453], ["O", 0.2034, 0.0946, 0.4496], ["O", 0.5751, 0.038, 0.7908], ["O", 0.9296, 0.9047, 0.7459], ["O", 0.9667, 0.5321, 0.5265], ["O", 0.0816, 0.7047, 0.8078], ["O", 0.9456, 0.7054, 0.8755], ["O", 0.5381, 0.3417, 0.6864], ["Si", 0.8531, 0.4351, 0.9414], ["O", 0.9024, 0.3173, 0.5206], ["Si", 0.1263, 0.6812, 0.7632], ["Si", 0.1776, 0.1715, 0.6353], ["Si", 0.1745, 0.3015, 0.564], ["Si", 0.1303, 0.585, 0.6368], ["O", 0.5263, 0.2783, 0.563], ["Si", 0.9253, 0.8579, 0.6298], ["O", 0.0862, 0.2122, 0.5435], ["O", 0.0563, 0.5692, 0.7489], ["O", 0.2231, 0.1953, 0.6793], ["Si", 0.4128, 0.6156, 0.9064], ["O", 0.4081, 0.6122, 0.592], ["Si", 0.7636, 0.5682, 0.8222], ["O", 0.3711, 0.0974, 0.8018], ["O", 0.9236, 0.1675, 0.6956], ["O", 0.3839, 0.4643, 0.5328], ["O", 0.927, 0.3674, 0.9735], ["O", 0.9322, 0.8592, 0.8228], ["O", 0.0495, 0.5326, 0.6023], ["O", 0.4489, 0.9833, 0.6422], ["O", 0.3517, 0.2606, 0.4836], ["O", 0.2756, 0.3718, 0.9593], ["O", 0.6027, 0.8804, 0.9449], ["O", 0.9579, 0.3963, 0.709], ["O", 0.7242, 0.1826, 0.4827], ["O", 0.7736, 0.5659, 0.8694], ["Si", 0.9588, 0.7271, 0.8283], ["Si", 0.6215, 0.744, 0.9356], ["Si", 0.245, 0.7362, 0.9608], ["O", 0.0688, 0.2867, 0.892], ["O", 0.64, 0.6201, 0.8127], ["Si", 0.6466, 0.2702, 0.6713], ["Si", 0.0961, 0.0816, 0.8325], ["O", 0.0281, 0.8526, 0.5961], ["O", 0.7291, 0.2018, 0.5632], ["Si", 0.8451, 0.6423, 0.9002], ["O", 0.3774, 0.3502, 0.8884], ["Ge", 0.4241, 0.3854, 0.4912], ["O", 0.3066, 0.2658, 0.5584], ["Si", 0.6535, 0.3024, 0.5798], ["Si", 0.3932, 0.377, 0.9354], ["O", 0.4498, 0.7529, 0.7227], ["O", 0.4602, 0.5476, 0.6674], ["O", 0.0012, 0.1698, 0.4719], ["Si", 0.7433, 0.1229, 0.5247], ["Si", 0.5812, 0.7981, 0.7173], ["Si", 0.074, 0.5416, 0.5556], ["O", 0.6353, 0.8451, 0.8294], ["O", 0.2647, 0.6739, 0.7633], ["O", 0.3889, 0.4536, 0.4469], ["O", 0.8865, 0.8829, 0.9737], ["O", 0.1522, 0.4293, 0.5471], ["O", 0.7658, 0.5037, 0.5003], ["Si", 0.523, 0.4713, 0.7011], ["O", 0.6901, 0.0386, 0.858], ["O", 0.5268, 0.6952, 0.9052], ["Si", 0.9758, 0.0698, 0.6678], ["Si", 0.4122, 0.3517, 0.7666], ["O", 0.8553, 0.5975, 0.7118], ["Si", 0.5106, 0.9996, 0.5293], ["O", 0.7539, 0.5878, 0.6417], ["O", 0.51, 0.2545, 0.7719], ["Ge", 0.8678, 0.332, 0.807], ["O", 0.6663, 0.7328, 0.6867], ["Si", 0.9781, 0.5328, 0.7114], ["Si", 0.7355, 0.6088, 0.688], ["Si", 0.527, 0.9999, 0.9474], ["Si", 0.6052, 0.1305, 0.8779], ["O", 0.3804, 0.3952, 0.8101], ["Si", 0.2792, 0.0119, 0.7829], ["O", 0.4548, 0.7358, 0.7993], ["O", 0.8718, 0.2617, 0.7624], ["O", 0.2211, 0.082, 0.7469], ["O", 0.0772, 0.0683, 0.88], ["O", 0.1388, 0.2116, 0.8248], ["O", 0.8642, 0.6501, 0.8059], ["O", 0.12, 0.6081, 0.4539], ["Si", 0.0329, 0.1645, 0.9112], ["Si", 0.2911, 0.1707, 0.7195], ["Si", 0.1016, 0.3277, 0.8477], ["O", 0.4544, 0.0485, 0.4898], ["O", 0.4848, 0.2905, 0.9536], ["Si", 0.9709, 0.1951, 0.5175], ["O", 0.6074, 0.61, 0.4484], ["O", 0.6429, 0.7784, 0.7589], ["O", 0.1703, 0.6378, 0.9803], ["O", 0.2926, 0.8669, 0.4767], ["Si", 0.3707, 0.7623, 0.7626], ["O", 0.961, 0.8018, 0.6726], ["O", 0.1696, 0.7125, 0.6239], ["O", 0.6033, 0.0802, 0.9783], ["O", 0.8812, 0.0943, 0.5296], ["O", 0.2509, 0.0704, 0.6136], ["O", 0.399, 0.9873, 0.9596], ["O", 0.1176, 0.6726, 0.5503], ["O", 0.4403, 0.0467, 0.5673], ["O", 0.3461, 0.7869, 0.9906], ["O", 0.6856, 0.4257, 0.5628], ["O", 0.2507, 0.5218, 0.642], ["O", 0.8214, 0.2318, 0.8408], ["Ge", 0.6955, 0.7047, 0.6119], ["O", 0.5744, 0.3948, 0.4933], ["O", 0.0598, 0.9864, 0.693], ["O", 0.4346, 0.5124, 0.9374], ["Si", 0.3353, 0.4321, 0.8529], ["O", 0.3274, 0.8923, 0.7671], ["O", 0.0489, 0.1305, 0.6344], ["Si", 0.3819, 0.5261, 0.629], ["O", 0.5663, 0.5907, 0.5336], ["O", 0.4211, 0.1949, 0.6228], ["O", 0.3085, 0.6962, 0.9209], ["Si", 0.4117, 0.2892, 0.5881], ["O", 0.4527, 0.4621, 0.7418], ["O", 0.1675, 0.2914, 0.6116], ["O", 0.9069, 0.5618, 0.9323], ["O", 0.0723, 0.1568, 0.9569], ["O", 0.9863, 0.0617, 0.8043], ["Ge", 0.3391, 0.8201, 0.5245], ["O", 0.3567, 0.6751, 0.5188], ["O", 0.7801, 0.9865, 0.7897], ["O", 0.1047, 0.7842, 0.7319], ["O", 0.8909, 0.9879, 0.6427], ["O", 0.6832, 0.218, 0.902], ["Si", 0.4979, 0.147, 0.8014], ["O", 0.6478, 0.021, 0.5299]]}, "definitions": "The barrier for holes is the channel's valence edge less the insulator's, and that for electrons is the insulator's conduction edge less the channel's. By our own rule, the glass's valence edge passes over one filled level for every 20 anions, which in oxides usually puts it 0.2 to 0.7 eV under the highest, and with nitrogen can put it further. Its conduction edge passes over up to as many empty levels that are spread over fewer than ten atoms.", "run_times": ["r²SCAN and HSE06 on the channel's crystal in our DFT code (8 atoms): 279 s on 16 vCPUs (AMD EPYC).", "melt, quench and vibrations of the glass with PET-MAD, 6 runs (117 atoms): 914 to 1,904 s each on 4 vCPUs (AMD EPYC, Intel Xeon).", "r²SCAN relaxation of the glass in our DFT code, 6 runs (117 atoms): 102 to 720 s each on 16 vCPUs (AMD EPYC, Intel Xeon).", "levels of the glass in our DFT code, once with HSE06 and twice with dielectric-dependent PBE0, 6 runs (117 atoms): 226 to 558 s each on 16 vCPUs (AMD EPYC, Intel Xeon).", "melt and quench of the insulator on the channel with PET-MAD, 10 runs (259 atoms): 670 to 1,836 s each on 16 vCPUs (AMD EPYC, Intel Xeon).", "r²SCAN relaxation of the stack in our DFT code, 10 runs (259 atoms): 249 to 526 s each on 16 vCPUs (AMD EPYC, Intel Xeon)."]}